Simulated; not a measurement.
{"formula": "BaAg2GeTe3Se", "space_group": "P1", "property": "lattice thermal conductivity", "of": {"temperature_K": 300}, "method": {"name": "the phonons' Boltzmann equation with three-phonon, four-phonon and isotope scattering but none by electrons, and wave-like tunnelling between branches, on forces from r²SCAN+rVV10", "program": "The DFT code, phono3py 4.13 and FourPhonon 1.3, with our own scripts for the force constants", "known_error": "In our tests near 300 K, some in PBEsol, crystals that were too anharmonic for this method or had imaginary modes came out at 0.3 to 4 times the measured value."}, "notes": ["Te and Se are ordered here on sites with like surroundings, over which a real sample may mix them at random. The conductivity is the ordered model's. Scattering by disorder is left out, so the disordered alloy's may be several times lower, above all where it mixes unlike masses.", "Wavevectors q are in the reciprocal axes of the conventional cell.", "The values leave out spin–orbit coupling.", "The remaining notes are on the crystal's structure and ground state.", "The ground state's two gaps alone don't show whether spin–orbit coupling has inverted the bands.", "r²SCAN+rVV10 puts Cu's and Ag's filled d levels too high, so such a compound's gap is typically 0.6 to 1.1 eV too narrow, and can close."], "caution": "Some of these results are doubtful; see the notes after them.", "values": {"conductivity_W_per_m_K": null}, "structure": {"cell": {"a": 6.825, "b": 6.756, "c": 6.933, "alpha": 111.45, "beta": 115.03, "gamma": 101.36}, "sites": [["Ag", "1a", 0, 0, 0], ["Ag", "1a", 0.3755, 0.3842, 0.0703], ["Ba", "1a", 0.1557, 0.6787, 0.5018], ["Ge", "1a", 0.675, 0.1543, 0.5048], ["Te", "1a", 0.0327, 0.5321, 0.8976], ["Te", "1a", 0.3056, 0.2029, 0.4971], ["Te", "1a", 0.6387, 0.13, 0.1082], ["Se", "1a", 0.7021, 0.8171, 0.5259]], "relaxed_in": "r²SCAN+rVV10", "starting_structure": "a calculated one from the Open Quantum Materials Database"}, "ground_state": {"method": "r²SCAN+rVV10", "program": "dft", "energy_above_hull_meV_per_atom": 30, "magnetic_order": "none"}, "notes_on_the_results": {"notes": ["The conductivity isn't settled, since at 300 K the calculated widths of its phonons are on average 28.8% of their frequencies, counting none as over 100%, and we trust this perturbation theory only up to 8%. Without four-phonon scattering, whose calculated rates are unsure once they are so high, the mean width would be 15.0%. The fitted force constants give no imaginary phonon.", "The solution itself came to 0.23 W/(m K), as a mean over directions. That and the figures below may be far off, and count as no values. In our tests, crystals that were too anharmonic mostly came out at 0.4 to 0.9 times their measured conductivities, but CuI at 4 times. The force constants were fitted to the forces in 296 randomly displaced supercells, without the long-range forces of Born charges, for which the crystal's gap in r²SCAN+rVV10 is too narrow.", "By direction, the solution came to 0.20 W/(m K) along a, 0.24 along b and 0.21 along c, and its principal values are 0.17, 0.22 and 0.30. The lowest lies 30° from a.", "The heat capacity is 1.31 MJ/(m³ K). In displacements as large as classical thermal motion's, the cubic forces are 22% of the harmonic ones. The strongest bonds set that figure, which says little of a loosely held atom. Over all the modes, most of which carry little heat, the phonons' widths are on average 28.8% of their frequencies, and would be 15.0% without four-phonon scattering. Four-phonon collisions make 39% of the scattering of those that carry the heat.", "Half of the heat is carried by phonons below 49 cm⁻¹, and nine tenths below 103, in a spectrum that reaches 265 and whose widest gap runs from 175 to 223. Half is carried by free paths of over 0.41 nm, in modes that hold 7.4% of the heat capacity. Half is carried by phonons that are faster than 0.83 km/s, and half by those that live longer than 0.55 ps. These medians follow whichever modes still carry the heat, so more scattering can raise them.", "By frequency, in steps of 20 cm⁻¹ from zero, the shares of the heat are 20, 17, 25, 9, 17 and 9%, with 3% above 120. By branch, counted from the lowest at each wavevector, the first 6 carry 3, 17, 9, 5, 7 and 8%, and the other 18 together 51%.", "These are the 8 modes with the largest shares of the heat on this mesh of 1,331 wavevectors, each with its number of equivalent wavevectors, its frequency, speed and lifetime, and their joint share: branch 2 at q = (0, 0, 1/11), ×2, 9 cm⁻¹, 1.6 km/s, 10 ps, 2.2%; branch 2 at q = (0, 1/11, 0), ×2, 8 cm⁻¹, 1.5 km/s, 8.5 ps, 1.7%; branch 2 at q = (1/11, 0, 0), ×2, 9 cm⁻¹, 1.6 km/s, 7.3 ps, 1.6%; branch 2 at q = (0, 1/11, −1/11), ×2, 8 cm⁻¹, 1.4 km/s, 6.4 ps, 1.0%; branch 3 at q = (0, 1/11, 0), ×2, 13 cm⁻¹, 2.3 km/s, 1.8 ps, 0.8%; branch 2 at q = (1/11, −1/11, 0), ×2, 7 cm⁻¹, 1.3 km/s, 4.7 ps, 0.7%; branch 2 at q = (1/11, 1/11, −1/11), ×2, 11 cm⁻¹, 1.5 km/s, 3.6 ps, 0.6%; branch 2 at q = (1/11, 0, −1/11), ×2, 8 cm⁻¹, 1.3 km/s, 3.4 ps, 0.5%. The modes nearest Γ also stand for the longer waves that the mesh misses, so their shares, and those of the lowest frequencies, depend on the mesh. The four-phonon rates are sampled at random, so the lifetime and share of a mode that is scattered mostly that way can be far off.", "It would be 22% higher without four-phonon scattering, 1% higher with one isotope of each element, and the same by relaxation times, which treat every collision as resisting the flow. Tunnelling between modes gives 77% of it, or 0.18 W/(m K), which is left out of the shares of the heat above. In grains of 100 nm, whose walls scatter every phonon, it is 0.23 W/(m K), or 100% as much. That includes 0.18 W/(m K) of tunnelling, which was calculated again with the walls' scattering added to the modes' widths. Of the heat in those grains, tunnelling aside, half is carried below 50 cm⁻¹ and nine tenths below 103, and the lowest three branches carry 28%. With tunnelling, the conductivity within such a grain is 0.20 W/(m K) along a, 0.24 along b and 0.21 along c. Tunnelling isn't calculated again for the mean values without four-phonon scattering and with one isotope of each element, but is held at 0.18 W/(m K).", "By the fitted force constants, the lowest optical mode at Γ is 16 cm⁻¹, with 68% of its kinetic energy on Ag (55% on Ag2 and 13% on Ag1), 19% on Te and 11% on Ba; and the lowest mode of the waves that double the cell, at q = (1/2, 0, 0), is 11 cm⁻¹, with 82% of its kinetic energy on Ag (68% on Ag2 and 14% on Ag1) and 13% on Te. Under 40 cm⁻¹ the fit can be off by tens of cm⁻¹, and can hide a weak instability. A mode can be low because its atoms are heavy, so these shares needn't show which atom is held most loosely.", "At 300 K its phonons are strongly damped. Heat then also shifts their frequencies, which is left out, and can change the value by a third or more.", "As calculated, the crystal has no gap, or one of under 0.1 eV. Heat that electrons carry, which is most of a good metal's, is left out, and so is their scattering of phonons. An element's sites are numbered in the order in which the structure lists them.", "A separate calculation of its harmonic spectrum, by frozen waves, found no imaginary mode at its own wavevectors."]}, "run_times": {"this_property": ["Drawing of randomly displaced supercells: 2 s on 4 vCPUs (AMD EPYC).", "r²SCAN+rVV10 single point, 300 runs: from 10 s (24 atoms, 24 k-points) to 1.7 min (40 atoms, 24 k-points) on 16 vCPUs, summing to 2.7 h.", "phono3py and FourPhonon, phonon Boltzmann transport with three-phonon scattering and randomly sampled four-phonon processes, after a fit of force constants to given forces (8 atoms, 1,331 three-phonon q-points): 15 min on 16 vCPUs (Intel Xeon).", "Together these used 47 vCPU-hours."]}}